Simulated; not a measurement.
{"formula": "CrRh7", "space_group": "Fm-3m", "property": "plasma frequency and Fermi velocity", "method": {"name": "r²SCAN", "program": "The DFT code and BoltzTraP2 26.3.1", "known_error": "In our tests on 28 metals, its plasma frequencies missed the measured ones by 13% in the median and were mostly too high, most of all in the magnets Fe and FeSn, at 1.7 and 2.6 times the measured."}, "notes": ["BoltzTraP2 interpolated the bands from 413 irreducible k-points. The sums over the Fermi surface are at 300 K, without spin–orbit coupling. The plasma frequency is Drude's, unscreened. All electrons are taken to have one mean free path λ, which isn't calculated. Correlations that make electrons heavier are left out.", "These are the figures of the magnetic order that is given, and can change much with that order.", "The remaining notes are on the crystal's structure and ground state.", "r²SCAN can give a metal moments that are too large, or that the real one lacks, and can choose the wrong order."], "structure": {"cell": {"a": 7.591}, "sites": [["Cr", "4a", 0, 0, 0], ["Rh", "4b", 0.5, 0.5, 0.5], ["Rh", "24d", 0, 0.25, 0.25]], "relaxed_in": "r²SCAN", "starting_structure": "a calculated one from the Alexandria database"}, "values": {"plasma_frequency_eV": 8.06, "rms_fermi_velocity_1e5_m_per_s": 5.74, "resistivity_times_mean_free_path_1e-16_ohm_m2": 4.59, "spin_polarisation_of_current_percent": 22}, "ground_state": {"method": "r²SCAN", "program": "dft", "energy_above_hull_meV_per_atom": 0, "magnetic_order": "ferromagnetic"}, "notes_on_the_results": {"notes": ["The mean plasma frequency is 6.29 eV for the majority spin and 5.04 eV for the minority spin, which add in squares. In these sums the two spins have 0.60 and 0.43 states per eV and atom, with root-mean-square velocities of 5.87 and 5.56 × 10⁵ m/s. With one relaxation time, the current's spin polarisation is 22%, in favour of the majority spin."]}, "run_times": {"this_property": ["r²SCAN single point with band energies, 2 runs (8 atoms, 9×9×9 k-mesh, spin-polarised): 18 s (bands at 35 k-points) and 22 s (bands at 72 k-points) on 4 vCPUs (AMD EPYC).", "r²SCAN single point with band energies, 5 runs (8 atoms, 9×9×9 k-mesh, spin-polarised): from 12 s (bands at 165 k-points) to 23 s (bands at 320 k-points) on 16 vCPUs (AMD EPYC), summing to 92 s.", "BoltzTraP2, band interpolation and Boltzmann transport, 4 runs (8 atoms): from 32 s (32 bands, 165 irreducible k-points) to 55 s (32 bands, 413 irreducible k-points) on 4 vCPUs (AMD EPYC), summing to 2.6 min.", "Together these used 38 vCPU-minutes."]}}